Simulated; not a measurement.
{"formula": "CoHC5O4", "space_group": "C2/m", "property": "band gap and magnetic moments under pressure", "method": {"name": "r²SCAN, from cells of slightly less and more volume with the shape and atoms relaxed, at 0 K", "program": "dft", "known_error": "In our tests of r²SCAN on nine mostly stiff crystals without moments, the gap's dE/d ln V was on average 1.0 eV from the measured one and its dE/dP 7 meV per GPa, though a soft crystal's error per GPa can be many times that, and those tests say nothing of a magnet's slopes."}, "notes": ["The remaining notes are on the crystal's structure and ground state.", "r²SCAN can choose the wrong magnetic order, or give one to a crystal that really has none."], "caution": "Some of these results are doubtful; see the notes after them.", "values": {"gap_slope_with_pressure_meV_per_GPa": -74.8, "gap_slope_with_log_volume_eV": 4.09, "least_direct_gap_slope_with_log_volume_eV": 4.09, "log_moment_slope_with_log_volume": -0.02, "hydrostatic_bulk_modulus_GPa": 54.7}, "structure": {"cell": {"a": 6.102, "b": 17.341, "c": 4.578, "beta": 115.74}, "sites": [["Co", "4g", 0, 0.2091, 0], ["H", "4i", 0.1867, 0, 0.4387], ["C", "4i", 0.3257, 0, 0.686], ["C", "8j", 0.0902, 0.4295, 0.1606], ["C", "8j", 0.212, 0.3592, 0.3518], ["O", "8j", 0.206, 0.1353, 0.3463], ["O", "8j", 0.2405, 0.2993, 0.2092]], "relaxed_in": "r²SCAN", "starting_structure": "a measured one from the Crystallography Open Database"}, "ground_state": {"method": "r²SCAN", "program": "dft", "energy_above_hull_meV_per_atom": 165, "band_gap_eV": 1.14, "magnetic_order": "ferromagnetic", "kind_of_order_is_decided_in_this_method": false}, "notes_on_the_results": {"notes": ["With 2% less and more volume (steps of 0.02 in ln V), and the shape and atoms relaxed, in the same magnetic order, the pressure changes by +1.16 and −1.03 GPa, which is a bulk modulus of 54.7 GPa. Each 1% of volume changes a by 0.76%, b by 0.08% and c by 0.37%, and the angles too.", "The r²SCAN gap changes by −82 meV when squeezed and by +82 meV when stretched, so dE/d ln V is 4.09 eV and dE/dP is −74.8 meV per GPa.", "The gap stays direct, so the least direct gap has nearly the same slope.", "The integral of the spin density's size, which is 0.28 μB per atom, changes by +0.03% when squeezed and by −0.03% when stretched, so d ln m/d ln V is −0.02. The net moment doesn't change.", "Its elastic constants didn't settle whether the structure is mechanically stable, and these results are for it with its symmetry kept.", "The remaining notes are on the crystal's structure and ground state.", "The magnetic order is undecided, since the lowest states are too close to rank with confidence.", "The gap depends on the order: in r²SCAN and on the same k-points, another state, with opposed spins and no net moment, has a gap that is 0.14 eV wider.", "Without a U, the gap in r²SCAN of a compound with moments on an open d shell can be several times too narrow."]}, "run_times": {"this_property": ["r²SCAN relaxation in a fixed cell, 7 runs (22 atoms, 189 k-points, spin-polarised): from 23 s (2 steps) to 55 s (7 steps) on 16 vCPUs (AMD EPYC), summing to 4.9 min.", "r²SCAN single point with band energies, 3 runs (22 atoms, 189 k-points, spin-polarised): from 21 s to 23 s (both of those: bands at 50 k-points) on 16 vCPUs (AMD EPYC), summing to 67 s.", "Together these used 96 vCPU-minutes."]}}